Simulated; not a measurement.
{"subject": "Diffusion of one Pd adatom on bare Si(100), with buckled dimers (p(2×2))", "series": ["Adatoms on bare Si(100), with buckled dimers (p(2×2)), in which the adatom changes", "Pd adatoms on bare faces of compounds and semiconductors, in which the substrate changes"], "substrate": "The cell has H₁₆Si₅₆ and one adatom, in 10.87 × 10.87 Å at 90°, and is 24.7 Å high. The slab was cut from the bulk crystal, with 7 atomic layers and an H-capped back. The lowest 2 layers and their H are held. Its lattice constants are r²SCAN+rVV10's. The p(2×2) buckling stands in for the real face's closely related c(4×2). The clean slab was relaxed in each semilocal method, also from one random shake, which found nothing lower by over 0.02 eV.", "method": {"r²SCAN+rVV10": "Plane-wave PAW in the DFT code, with a cutoff of 510 eV (the middle of a smooth one), 2 × 2 k-points shifted off Γ, Gaussian smearing of 0.01 eV extrapolated to zero, and a dipole correction. Spin is collinear, with a free moment. Each site and saddle is converged to 0.03 eV/Å on DFT's own forces, and each saddle's DFT curvature along its path is negative or nearly zero, unless a doubt says otherwise. Forces had an SCF tolerance of 1e-6 eV an atom, which is looser than the default. Each energy had the default, and the program's search for lower electronic states.", "rev-vdW-DF2": "Converged in the same way in the same cell, with a cutoff of 510 eV. Its points began at r²SCAN+rVV10's, and it had no search of its own for other sites or paths.", "PBEsol": "Converged in the same way in the same cell, with a cutoff of 510 eV. Its points began at r²SCAN+rVV10's, and it had no search of its own for other sites or paths.", "HSE06+D3(BJ)": "Single points on r²SCAN+rVV10's structures, at 510 eV, with the search for lower electronic states. D3 has its published weights, under which its coefficients can jump along a path, so the barriers are HSE06's without it. Only each route's highest saddle was repeated.", "search": "The learned potential PET-MAD-S v1.6.0, corrected to this case's 314 r²SCAN+rVV10 points, proposed the structures. From 17 unlike places it found 7 sites and traced 14 paths between sites. Exchange with the surface's atoms isn't covered. Every energy here is DFT's, but which sites a saddle joins, and the stability of each point in other directions, rest on that corrected potential. Further rounds let routes stop at minima beneath the surface that lie above the lowest site, but DFT converged no lower route, so the sites and routes are the earlier rounds'.", "left_out": "The energies have no zero-point or thermal part, and no spin–orbit coupling. The cell is neutral, and the surface has no defects but those named."}, "known_errors": ["Against 87 measured barriers on flat faces, mostly of metals, r²SCAN+rVV10's median error is 26% (0.08 eV), more often too high than too low, which misses our mark of 20%. Between cases that share an adatom or a substrate and differ by over 0.1 eV, it has the right order in 169 of 186 pairs, with a mean error of 47% of the mean difference. The measurements have errors too, and those of different laboratories sometimes differ severalfold. Only 9 of them aren't on metals (Ge(001), Si(001), TiO2(110), graphene), and there the median error is 31% (0.09 eV), or 26% in PBEsol.", "Against 26 measured adsorption energies of metal atoms, nearly all on metals, r²SCAN+rVV10's median error is 26% (0.53 eV; always guessing the measured median gives 15%), and it binds too strongly in 21. That misses our mark of 10%.", "A harder search from other starts, begun on another potential, was made for 19 random cases of this sort (4 slower ones, on the less symmetric faces above all, had not ended, and may do worse). It changed 1 of 18 barriers by over 0.03 eV (+0.12 eV), and 3 more had a value in only one of the searches. Rearranged structures are only met by chance, and it met one over 0.1 eV below the usual search's lowest in 4 of those cases. In one its lowest site was 0.1 eV (3%) lower.", "Thicker or wider slabs of this sort weren't tried with an adatom."], "meanings": "An adsorption energy is from the clean slab and the free atom, and is negative where the atom binds. A barrier for hopping is the highest saddle on the lowest route that was found from the adatom's lowest site to a copy of it, less that site's energy. A structure counts as rearranged, and not as a site, if an atom of the slab has left its place, or if the adatom lies over 2 Å below where it would touch the slab from above (by covalent radii).", "doubts": ["Some of these results are doubtful; see the notes after them."], "energies_eV": {"barrier for hopping, in the easiest direction": {"r²SCAN+rVV10": 0.509, "rev-vdW-DF2": 0.441, "PBEsol": 0.648, "HSE06": 0.41}, "barrier for hopping, in any other direction": {"r²SCAN+rVV10": 0.635, "rev-vdW-DF2": 0.527, "PBEsol": 0.85, "HSE06": 0.466}, "adsorption energy": {"r²SCAN+rVV10": -4.341, "rev-vdW-DF2": -3.888, "PBEsol": -4.611, "HSE06+D3(BJ)": -3.852}, "adsorption energy in the rearranged structure": {"r²SCAN+rVV10": -5.013}}, "agreement_between_methods": ["The barrier for hopping spans 0.238 eV among these 4 methods, or 47% of their mean size.", "The adsorption energy spans 0.759 eV among these 4 methods, or 18% of their mean size.", "They agree on the sign of each energy that more than one of them gives."], "routes_in_r²SCAN+rVV10": {"barrier for hopping, in the easiest direction": "The route runs along the dimer rows. On the corrected potential the route has 5 moves, of 1.1, 2.4, 1.4, 2.4 and 1.1 Å, and advances by (-5.4, -5.4) Å.", "barrier for hopping, in any other direction": "The route runs across the dimer rows. On the corrected potential the route has 10 moves, of 1.1, 2.4, 2.5, 0.2, 1.2, 1.2, 1.2, 0.2, 2.5 and 1.1 Å, and advances by (-5.4, 5.4) Å. A move of under 0.3 Å is the surface's own rearrangement, such as a dimer's flip."}, "sites_and_saddles_in_r²SCAN+rVV10": {"lowest site": {"nearest_neighbours_A": "1 Si at 2.36, 2 Si at 2.49, 2 Si at 2.52", "height_over_the_clean_slab's_outermost_atom_A": -1.34, "most_displaced_atom_of_the_slab": "Si, by 0.09 Å", "adatom's_Bader_charge_e": -0.45, "adatom's_Hirshfeld_moment_muB": 0.0, "highest_filled_and_lowest_empty_level_at_the_sampled_k_points_from_the_vacuum_eV": {"r²SCAN+rVV10": [-5.32, -4.86], "HSE06+D3(BJ)": [-5.5, -4.66]}, "atoms_around_the_adatom_A": "Pd 0.00 0.00 0.00; Si 1.59 -1.59 0.68; Si 2.43 0.52 -0.10; Si -0.52 -2.43 -0.10; Si -1.91 -0.87 -1.39; Si 0.87 1.91 -1.39; Si -0.50 0.50 -2.78; Si -3.25 0.64 -0.14; Si -0.64 3.25 -0.14; Si -2.28 2.28 1.31; Si 0.85 -3.58 -1.64; Si 3.58 -0.85 -1.64"}, "saddle of the hop in the easiest direction": {"energy_over_the_lowest_site_eV": 0.509, "nearest_neighbours_A": "2 Si at 2.36, 1 Si at 2.39", "height_over_the_clean_slab's_outermost_atom_A": -0.41, "most_displaced_atom_of_the_slab": "Si, by 0.10 Å", "adatom's_Bader_charge_e": -0.4, "adatom's_Hirshfeld_moment_muB": 0.0, "highest_filled_and_lowest_empty_level_at_the_sampled_k_points_from_the_vacuum_eV": {"r²SCAN+rVV10": [-5.25, -4.79], "HSE06+D3(BJ)": [-5.4, -4.59]}, "adatom's_rough_share_of_the_motion_along_the_path": 0.79, "atoms_around_the_adatom_A": "Pd 0.00 0.00 0.00; Si -1.43 1.51 -1.11; Si 1.43 -1.52 -1.11; Si 0.00 0.00 -2.39; Si -0.45 3.10 0.41; Si 0.45 -3.10 0.41; Si 3.47 -0.71 -0.30; Si -3.48 0.71 -0.30; Si 1.39 1.36 -3.72; Si -1.39 -1.36 -3.72"}, "saddle of the hop in another direction": {"energy_over_the_lowest_site_eV": 0.635, "nearest_neighbours_A": "1 Si at 2.27, 1 Si at 2.28", "height_over_the_clean_slab's_outermost_atom_A": 0.3, "most_displaced_atom_of_the_slab": "Si, by 0.24 Å", "adatom's_Bader_charge_e": -0.6, "adatom's_Hirshfeld_moment_muB": 0.0, "highest_filled_and_lowest_empty_level_at_the_sampled_k_points_from_the_vacuum_eV": {"r²SCAN+rVV10": [-5.09, -4.68], "HSE06+D3(BJ)": [-5.25, -4.47]}, "adatom's_rough_share_of_the_motion_along_the_path": 0.87, "atoms_around_the_adatom_A": "Pd 0.00 0.00 0.00; Si 2.09 -0.34 -0.82; Si -0.06 -1.34 -1.85; Si -0.92 -2.92 -0.30; Si -1.33 0.23 -3.08; Si -2.64 1.73 -1.79; Si -1.68 3.33 -0.30; Si 2.98 1.60 -1.76; Si 3.68 -1.96 -0.35"}, "other site 1": {"energy_over_the_lowest_site_eV": 0.092, "nearest_neighbours_A": "1 Si at 2.44, 1 Si at 2.45, 1 Si at 2.58, 1 Si at 2.59, 1 Si at 2.74", "height_over_the_clean_slab's_outermost_atom_A": -0.7, "most_displaced_atom_of_the_slab": "Si, by 0.27 Å", "adatom's_Bader_charge_e": -0.31, "adatom's_Hirshfeld_moment_muB": 0.0, "highest_filled_and_lowest_empty_level_at_the_sampled_k_points_from_the_vacuum_eV": {"r²SCAN+rVV10": [-5.29, -4.84]}, "atoms_around_the_adatom_A": "Pd 0.00 0.00 0.00; Si 0.22 -2.32 -0.73; Si -0.99 -0.76 -2.10; Si 2.21 -1.31 0.08; Si -2.35 0.74 -0.80; Si -1.28 2.32 0.67; Si 1.74 1.99 -2.06; Si 3.21 0.62 -0.79; Si 0.26 3.36 -0.82; Si 0.40 0.61 -3.47; Si -0.60 -3.99 0.73"}, "rearranged structure": {"energy_over_the_lowest_site_eV": -0.672, "place": "beneath the surface", "nearest_neighbours_A": "1 Si at 2.32, 1 Si at 2.36, 1 Si at 2.47, 1 Si at 2.52, 1 Si at 2.55, 1 Si at 2.59, 1 Si at 2.61", "height_over_the_clean_slab's_outermost_atom_A": -2.04, "most_displaced_atom_of_the_slab": "Si, by 0.93 Å, with its neighbours 1 Si at 2.36, 1 Si at 2.41, 1 Si at 2.55, 1 Pd at 2.61 Å", "adatom's_Hirshfeld_moment_muB": 0.0, "highest_filled_and_lowest_empty_level_at_the_sampled_k_points_from_the_vacuum_eV": {"r²SCAN+rVV10": [-5.26, -4.51]}, "atoms_around_the_adatom_A": "Pd 0.00 0.00 0.00; Si -1.66 -1.56 -0.46; Si 0.27 0.38 -2.31; Si 0.44 -2.28 0.85; Si -2.33 0.56 0.78; Si 1.56 1.78 -0.93; Si 1.18 -0.49 2.25; Si -0.59 1.35 2.16; Si 2.77 0.36 0.66; Si 0.32 3.01 0.67; Si -1.61 -3.18 1.39; Si -3.22 -1.48 1.48; Si 1.58 -1.08 -3.53; Si -1.20 1.69 -3.53; Si 1.59 -3.75 -0.64"}}, "clean_surface": {"band_edges_on_a_Γ_centred_2x2_mesh_from_the_vacuum_eV": {"r²SCAN+rVV10": [-5.36, -4.98], "HSE06+D3(BJ)": [-5.52, -4.79]}, "the_same_at_the_k_points_of_the_adatom's_runs,_which_can_miss_the_edges": {"r²SCAN+rVV10": [-5.35, -4.9], "HSE06+D3(BJ)": [-5.51, -4.7]}}, "free_atom": {"moment_muB": {"r²SCAN+rVV10": 0.0, "rev-vdW-DF2": 0.0, "PBEsol": 0.0, "HSE06+D3(BJ)": 0.0}}, "notes_on_the_results": {"doubts": ["r²SCAN+rVV10 converged on a lower saddle than the one given, which the search's last paths don't include, so it may have missed a lower route.", "The search met a structure in which the atom has gone beneath the surface, or displaced or reacted with its atoms, and which is 0.67 eV lower in r²SCAN+rVV10. So any barriers are those of a metastable adatom, and the barrier to that structure, which wasn't calculated, may be lower.", "In r²SCAN+rVV10 a path between sites that is lower than the hop leads down into a rearranged structure, on the corrected potential. It wasn't counted as a hop, so the atom may well sink or react before it hops, and no rates are given.", "For the lowest site, saddle of the hop in the easiest direction, saddle of the hop in another direction and clean slab, the program warned in HSE06+D3(BJ) that D3's coefficients switch near this geometry, which affects the adsorption energy."]}, "run_times": ["r²SCAN+rVV10 relaxation of a clean slab (72 atoms): 61 s on 16 vCPUs (AMD EPYC).", "search for sites and paths on the learned potential PET-MAD-S v1.6.0 (73 atoms): 269 s on 8 vCPUs (Intel Xeon).", "r²SCAN+rVV10 single points that steer the search in the DFT code, 69 runs (73 atoms): 61 to 684 s each on 16 vCPUs (AMD EPYC, AMD EPYC 9755, Intel Xeon, Intel Xeon 6975P-C).", "search for sites and paths on the learned potential PET-MAD-S v1.6.0, corrected to the DFT points so far, 4 runs (73 atoms): 325 to 2,422 s each on 8 vCPUs (AMD EPYC).", "r²SCAN+rVV10 points that settle a minimum, and its search for lower states, in the DFT code, 5 runs (73 atoms): 205 to 379 s each on 16 vCPUs (AMD EPYC, Intel Xeon, Intel Xeon 6975P-C).", "r²SCAN+rVV10 points that settle a saddle, and its search for lower states, in the DFT code, 10 runs (73 atoms): 181 to 1,112 s each on 16 vCPUs (AMD EPYC, Intel Xeon, Intel Xeon 6975P-C).", "search for sites and paths on the learned potential PET-MAD-S v1.6.0, corrected to the DFT points so far, 12 runs (73 atoms): 735 to 7,855 s each on 16 vCPUs (AMD EPYC, Intel Xeon).", "r²SCAN+rVV10 single points that steer the search in the DFT code, 26 runs (73 atoms): 11 to 34 s each on one H100.", "r²SCAN+rVV10 points that settle a minimum, and its search for lower states, in the DFT code, 5 runs (73 atoms): 32 to 57 s each on one H100.", "r²SCAN+rVV10 points that settle a saddle, and its search for lower states, in the DFT code, 8 runs (73 atoms): 33 to 86 s each on one H100.", "r²SCAN+rVV10 single point of a clean slab, with the search for lower states, in the DFT code (72 atoms): 67 s on 16 vCPUs (AMD EPYC).", "r²SCAN+rVV10 states of a free atom in the DFT code (1 atoms): 108 s on 8 vCPUs (AMD EPYC).", "r²SCAN+rVV10 single point of a clean slab, for its band edges, in the DFT code (72 atoms): 7 s on one H100.", "r²SCAN+rVV10 single points for the adatom's vibrations in the DFT code, 3 runs (73 atoms): 46 to 99 s each on 16 vCPUs (AMD EPYC, AMD EPYC 9755, Intel Xeon).", "rev-vdW-DF2 relaxation of a clean slab, 2 runs (72 atoms): 26 to 85 s each on 16 vCPUs (AMD EPYC).", "rev-vdW-DF2 single point of a clean slab, with the search for lower states, in the DFT code (72 atoms): 47 s on 16 vCPUs (AMD EPYC).", "rev-vdW-DF2 states of a free atom in the DFT code (1 atoms): 38 s on 8 vCPUs (AMD EPYC).", "rev-vdW-DF2 points that settle a minimum, and its search for lower states, in the DFT code, 2 runs (73 atoms): 166 to 332 s each on 16 vCPUs (AMD EPYC 9755, Intel Xeon).", "rev-vdW-DF2 points that settle a saddle, and its search for lower states, in the DFT code, 2 runs (73 atoms): 145 to 688 s each on 16 vCPUs (Intel Xeon, Intel Xeon 6975P-C).", "PBEsol relaxation of a clean slab, 2 runs (72 atoms): 13 to 61 s each on 16 vCPUs (AMD EPYC).", "PBEsol single point of a clean slab, with the search for lower states, in the DFT code (72 atoms): 36 s on 16 vCPUs (AMD EPYC).", "PBEsol states of a free atom in the DFT code (1 atoms): 21 s on 8 vCPUs (AMD EPYC).", "PBEsol points that settle a minimum, and its search for lower states, in the DFT code, 2 runs (73 atoms): 98 to 245 s each on 16 vCPUs (AMD EPYC 9755, Intel Xeon 6975P-C).", "PBEsol points that settle a saddle, and its search for lower states, in the DFT code, 2 runs (73 atoms): 148 to 459 s each on 16 vCPUs (AMD EPYC 9755, Intel Xeon).", "HSE06+D3(BJ) single point of a clean slab, with the search for lower states, in the DFT code (72 atoms): 26 s on one H100.", "HSE06+D3(BJ) states of a free atom in the DFT code (1 atoms): 50 s on 8 vCPUs (Intel Xeon).", "HSE06+D3(BJ) single point of a clean slab, for its band edges, in the DFT code (72 atoms): 10 s on one H100.", "HSE06+D3(BJ) single points, with the search for lower states, in the DFT code (73 atoms): 50 s on one H100."]}